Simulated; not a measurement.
{"material": "amorphous Si₀.₈B₀.₂O₀.₇₆N₀.₇₆ on GaN", "family": "amorphous insulators on GaN and silicon carbide", "design": {"channel": "GaN", "host": "Si", "guest": "B", "share": 0.2, "nitrogen": 0.5}, "what": "band alignment of amorphous Si₀.₈B₀.₂O₀.₇₆N₀.₇₆ on GaN(0001)", "method": "The line-up is the mean of 10 stacks in r²SCAN, and the insulator's edges are the median of 4 vibrating cells in dielectric-dependent PBE0. All were quenched with the learned potential PET-MAD. The channel's edges are HSE06's, with spin–orbit coupling. The code is our DFT code, but for the channel's lattice and spin–orbit shift and the permittivity, which are VASP's. The interfaces are abrupt, with no interlayer. A stack has a gap if r²SCAN gives it over 0.3 eV at its one k-point. The others are averaged in, and the barriers are unsound if they are the majority. The optical permittivity is from r²SCAN in VASP.", "check_against_measurements": {"summary": "Barriers for holes were compared with 18 photoemission values from three groups, mostly of simple oxides on GaN. A change of insulator within one group's values was 0.63 eV off, against 1.03 eV for predicting no change, but among the metal oxides alone it was hardly better than predicting no change. Barriers for electrons failed the same check (1.6 eV off, no better than no change), and oxynitrides, the interface's own dipole and the other properties are unchecked.", "properties": {"barrier for holes": {"bar": "missed, with an error in a change of 0.63 eV, where 0.5 was allowed and predicting no change gives 1.03", "least_change_taken_as_resolved": "0.65 eV"}}, "failed": {"barrier for electrons": "an error in a change of 1.63 eV, against a bar of 0.50 and 1.60 for predicting no change"}}, "known_limit": "Against 12 measured cases on GaN and SiC, ten of this method's conduction edges were within about 0.8 eV, as often high as low. MgO's was about 3 eV too low, and that of an oxide of Al and Ti 1.5 eV too high. So a change in the barrier for electrons between insulators was no better than predicting none.", "caveats": ["By our own rule, a cell is partly crystallised if its cations' strongest Bragg peak is over half a perfect crystal's. Glassy ones have 0.15 to 0.4 of it, and some lie between.", "The hybrid's gaps of these glasses can miss those of real films by about 2 eV either way. Silica's is 9.9 eV against a measured 8.9 (Afanas'ev and Stesmans, 2000), and MgO's barriers on GaN are 2.3 eV for holes and 0.1 for electrons, against a measured 1.2 and 2.8 (Supardan and colleagues, 2019)."], "against_photoemission": "This very pair wasn't compared. In the check's SiO₂ on GaN, the barrier for holes is within 0.1 eV of the median of 2 series of measurements (whose values span 1.2 eV). In the check's Si₃N₄ on GaN, the barrier for holes is 0.53 eV above one group's measured value. Nitrogen moves the valence edge, and this design may miss by another amount.", "percent_of_stacks_with_a_gap": 50.0, "channel_gap_ev": 3.154, "values": {"electron_barrier_ev": 3.245, "hole_barrier_ev": 0.298, "insulator_gap_ev": 6.696, "density_g_cm3": 2.356, "optical_permittivity": 2.788}, "standard_errors_of_sampling": {"electron_barrier_ev": 0.231, "hole_barrier_ev": 0.321, "insulator_gap_ev": 0.34, "density_g_cm3": 0.036, "optical_permittivity": 0.041}, "partly_crystallised_but_counted_with_the_rest": {"stacks": "0 of 10", "cells_of_the_glass": "0 of 4"}, "definitions": "The barrier for holes is the channel's valence edge less the insulator's, and that for electrons is the insulator's conduction edge less the channel's. By our own rule, the glass's valence edge passes over one filled level for every 20 anions, which in oxides usually puts it 0.2 to 0.7 eV under the highest, and with nitrogen can put it further. Its conduction edge passes over up to as many empty levels that are spread over fewer than ten atoms.", "run_times": ["r²SCAN and HSE06 on the channel's crystal in our DFT code (4 atoms): 11 s on 16 vCPUs (Intel Xeon).", "melt, quench and vibrations of the glass with PET-MAD, 6 runs (126 atoms): 1,776 to 2,958 s each on 4 vCPUs (AMD EPYC).", "r²SCAN relaxation of the glass in our DFT code, with no result, 2 runs: 561 to 860 s each on 16 vCPUs (Intel Xeon).", "r²SCAN relaxation of the glass in our DFT code, 4 runs (126 atoms): 161 to 242 s each on 16 vCPUs (Intel Xeon).", "levels of the glass in our DFT code, once with HSE06 and twice with dielectric-dependent PBE0, 4 runs (126 atoms): 250 to 568 s each on 16 vCPUs (Intel Xeon).", "melt and quench of the insulator on the channel with PET-MAD, 10 runs (314 atoms): 845 to 1,310 s each on 16 vCPUs (AMD EPYC, Intel Xeon).", "r²SCAN relaxation of the stack in our DFT code, 10 runs (404 atoms): 379 to 2,230 s each on 16 vCPUs (Intel Xeon)."]}